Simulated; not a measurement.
{"formula": "NaPO3NH3", "space_group": "P6_3", "property": "point defect", "of": {"defect": "O vacancy"}, "method": {"name": "r²SCAN supercell at one k-point, searched from several starting structures in PBEsol, corrected for its size, and set against HSE06's band edges", "program": "VASP 6.6.1, with our DFT code for the band edges and the permittivity, and pydefect 0.10.1 for the correction", "known_error": "Seven anion vacancies' levels were 0.6 eV from measured ones on average; formation energies were 0.5 eV off for Schottky and Frenkel pairs, nearly all in halides, and a like calculation of neutral oxygen vacancies was 0.8 eV off."}, "notes": ["The remaining notes are on the crystal's structure and ground state.", "The gap in r²SCAN is typically 20 to 30% too narrow, by our tests."], "caution": "Some of these results are doubtful; see the notes after them.", "structure": {"cell": {"a": 5.743, "c": 5.995}, "sites": [["Na", "2a", 0, 0, 0], ["P", "2b", "1/3", "2/3", 0.1901], ["O", "6c", 0.1495, 0.3739, 0.2485], ["N", "2b", "1/3", "2/3", 0.8923], ["H", "6c", 0.1549, 0.6473, 0.8314]], "relaxed_in": "r²SCAN", "starting_structure": "a calculated one from the Materials Project"}, "values": {"host_band_gap_eV": 7.06, "stable_charges": [2, 1, 0], "further_charges_may_be_stable": true, "transition_levels": [{"charges": "+2/+1", "above_valence_band_eV": 2.2, "below_conduction_band_eV": 4.87}, {"charges": "+1/0", "above_valence_band_eV": 2.32, "below_conduction_band_eV": 4.74}], "formation_energy_with_fermi_level_at_valence_band_top_eV": {"+2": null, "+1": -0.83, "0": 1.49}, "formation_energy_with_fermi_level_in_mid_gap_eV": 1.49, "growth_for_these_energies": {"chemical_potentials_from_elements_at_0_K_eV": {"O": -3.32}, "in_equilibrium_with": ["N₂ gas at 1000 K and 1 bar", "elemental P", "solid Na₅P₃O₁₀ from the Materials Project", "solid NaPO₃ from the Materials Project"]}, "opposite_growth": {"chemical_potentials_from_elements_at_0_K_eV": {"O": -3.0}, "in_equilibrium_with": ["N₂ gas at 1000 K and 1 bar", "solid Na₅P₃O₁₀ from the Materials Project", "solid NaPO₃ from the Materials Project", "solid (NH₄)₄P₂O₇ from the Materials Project"], "adds_to_formation_energy_eV": 0.32}, "unpaired_electrons": {"+2": 0, "+1": 1, "0": 0}, "capture_of_a_carrier": {"charge_before": 1, "captures": "electron", "zero_phonon_line_eV": 4.74, "relaxation_energy_eV": 1.64, "mean_phonon_energy_meV": 108, "huang_rhys_factor": 15.1, "classical_barrier_to_nonradiative_capture_eV": 1.47, "emission_peak_if_radiative_eV": 3.1, "emission_width_at_300_K_eV": 1.01}}, "ground_state": {"method": "r²SCAN", "program": "our DFT code", "energy_above_hull_meV_per_atom": 0, "magnetic_order": "none"}, "notes_on_the_results": {"notes": ["Charges from +2 to 0 were calculated, in a supercell of 108 atoms whose images lie 9.9 Å apart. There, at one mean-value k-point, away from Γ, VASP relaxed about 15 defect structures with PBEsol, and then, with r²SCAN, the best at each charge that the defect held. A relaxation stops, often at its first step in the second functional, once it is predicted to gain under 4 meV more in the first or 8 meV in the second, and that gain is counted. One that runs out of steps may have up to 50 meV left. The size correction (after Kumagai and Oba) uses a static permittivity of 4.4 to 5.6 by axis.", "Aligned by the mean electrostatic potential, HSE06's valence-band top lies 0.81 eV below r²SCAN's, and its conduction-band bottom 0.35 eV above r²SCAN's, whose gap is 5.90 eV with the supercell's settings. Unless it is said below, a deep level stays put while those edges move, so its depth changes by that edge's shift.", "At a charge of +2, one O atom nearby moves 3.1 Å, into the empty site (so that the vacancy is then on that atom's site), and then has 1 P at 1.47 Å and 1 Na at 2.21 Å. At a charge of +1, with one unpaired electron and 81% of the atoms' spin on one P and two O, one O atom nearby moves 2.6 Å, into the empty site (so that the vacancy is then on that atom's site), and then has 1 P at 1.51 Å, while one other O atom moves 2.6 Å. At a charge of 0, one O atom nearby moves 2.5 Å, into the empty site (so that the vacancy is then on that atom's site), and then has 1 P at 1.55 Å, 1 H at 1.64 Å and 2 Na at 2.38 Å, while one other O atom moves 2.5 Å.", "By these energies the crystal can't form from H₂, N₂ and O₂ at 1000 K and 1 bar (−0.71 eV for H, −1.03 eV for N and −1.10 eV for O), so the growth that needs the least of those gases is taken, whether or not it is the best.", "At a charge of +1 the defect can capture an electron from the conduction-band bottom, which frees 4.74 eV. The atoms then move, and give 1.64 eV to phonons, so the emission peaks at 3.10 eV. Of that relaxation, 0.43 eV is the correction for the cell's size, mostly for the ions' polarisation beyond it. The motion and its forces are only those within the cell. By the forces that set off that motion, the phonons' mean energy is 108 meV, and so the Huang–Rhys factor is 15. That makes the band 0.99 eV wide at half its height in the cold, and 1.01 eV at 300 K. The two states' parabolas cross 1.5 eV up, which is the classical barrier to capture without light. Any error in HSE06's gap passes into these energies. Stiff modes rule the phonons' mean energy, so the Huang–Rhys factor is a lower bound. In our tests in GaN, this method's emission peaks were 0.15 to 0.9 eV too low.", "No run was made at a negative charge, since the search stops where PBEsol shows no level of the defect's own for more electrons, so such a state isn't ruled out.", "Where this defect's charge is +2, an atom has left its site, or a carrier lies some way off, so the defect has no clear centre. The size correction's point charge is then put at whichever of several places, among the defect's parts, makes the correction largest. One point charge describes so extended a defect only roughly, so that energy and its levels are less sure.", "With the Fermi level near enough to the valence-band top its energy is below zero, so it would form until it had pushed the Fermi level back.", "The charge +1 is stable by only 0.06 eV, which is within this method's error, so it may not be stable at all. Only the nearest neighbours are listed, so longer bonds may be left out. HSE06 often makes so wide a gap too narrow, by a few tenths of an eV or, in the widest, by over 2 eV, so levels may lie further from one edge or both than is given, and one just inside the true gap may be missed. The edges' error also passes into the formation energies of charged states, and of those with a shallow or localised carrier.", "At +2 the search also started with the cation that has lost its O bonded to another anion nearby. Where that left a charge with several likely forms, r²SCAN relaxed each, and chose among them. A lower form that none of the starts leads to isn't ruled out.", "At one or more charges, the potentials at the distant atoms, on which the correction for the supercell's size is aligned, disagree among themselves. So that correction is unusually uncertain there, and the values that it's likeliest to spoil aren't given."]}, "run_times": {"this_property": ["Our DFT code, r²SCAN single point (18 atoms, 4×4×4 k-mesh): 7 s on 4 vCPUs (AMD EPYC).", "Our DFT code, HSE06 single point (18 atoms, 4×4×4 k-mesh): 22 s on 16 vCPUs (AMD EPYC).", "Our DFT code, r²SCAN single point with band energies (18 atoms, 5×5×5 k-mesh, bands at 4 k-points): 12 s on 4 vCPUs (AMD EPYC).", "Our DFT code, r²SCAN DFPT Γ-point phonons, permittivity and Born charges with their ground state (18 atoms, 4×4×4 k-mesh, further k-points of its own for the field's response): 21 s on 16 vCPUs (AMD EPYC).", "pydefect, finite-size charge corrections, 16 runs: 2 to 6 s each on 4 vCPUs, summing to 54 s.", "Its runs, timed or not, include those on the perfect crystal, and any on an element, but not those behind its hull of competing phases."]}}